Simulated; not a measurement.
{"formula": "NaZn(CO3)(OH)", "space_group": "Pc", "property": "refractive index and optical absorption", "method": {"name": "r²SCAN by independent particles, moved to HSE06's gap, without excitons, local fields, phonons or spin–orbit coupling", "program": "dft", "known_error": "In our tests on 54 crystals with direct gaps over 1.2 eV, it missed the refractive index measured below the gap by 3% on average, while Abbe numbers were about a quarter too high, and absorption near the edge was often only half the measured."}, "notes": ["Local fields, which are strong in a molecule or a molecular ion, would lower the index most along its bonds, and can halve the birefringence, though they hardly changed a carbonate's.", "The remaining notes are on the crystal's structure and ground state.", "The gap in r²SCAN is typically 20 to 30% too narrow, by our tests."], "structure": {"cell": {"a": 3.36, "b": 5.452, "c": 9.245, "beta": 98.29}, "sites": [["Na", "2a", 0, 0.1647, 0], ["Zn", "2a", 0.4215, 0.3421, 0.3855], ["H", "2a", 0.8173, 0.0871, 0.2593], ["C", "2a", 0.4619, 0.2862, 0.6756], ["O", "2a", 0.3901, 0.4725, 0.5891], ["O", "2a", 0.4553, 0.313, 0.8143], ["O", "2a", 0.5397, 0.0774, 0.6235], ["O", "2a", 0.907, 0.1859, 0.3466]], "relaxed_in": "r²SCAN", "starting_structure": "a calculated one from the Open Quantum Materials Database"}, "values": {"refractive_index_at_long_wavelengths": 1.6, "electronic_permittivity": 2.55, "refractive_index_at_589_nm": 1.61, "refractive_index_at_589_nm_by_polarisation": {"perpendicular to the bc plane": 1.54, "along b": 1.64, "along c": 1.65}, "birefringence_at_long_wavelengths": 0.109, "birefringence_at_589_nm": 0.114, "abbe_number": 62, "onset_of_direct_absorption_at_1_per_μm_eV": 6.43, "onset_above_band_gap_eV": 0.81, "onset_of_direct_absorption_at_10_per_μm_eV": 7.35, "direct_absorption_at_589_nm_per_μm": 0, "efficiency_of_an_ideal_solar_cell_0.5_μm_thick_by_direct_absorption_percent": 0.0}, "ground_state": {"method": "r²SCAN", "program": "dft", "energy_above_hull_meV_per_atom": 0, "magnetic_order": "none"}, "notes_on_the_results": {"notes": ["Every transition is moved up by 1.36 eV, which makes the least direct gap 5.62 eV, as in HSE06. That is also its band gap.", "The transition across r²SCAN's least direct gap, at Γ, is forbidden or nearly so: its Kane energy 2|p|²/m is under 0.01 eV. The first transition at that point whose mean Kane energy is 1 eV or more lies 0.82 eV higher.", "Direct absorption that is under 1 per μm, but can still matter in a thick piece, begins at the least direct gap of 5.62 eV.", "Some polarisation reaches 1 per μm at 6.16 eV, and at 6.53 eV all of them do, a spread of 0.37 eV. The first polarisation lies at 26° from c and the last at 11° from a, 83° apart.", "Up to 13 eV, the mean ε₂, smoothed, has a peak of 4.4 at 9.3 eV.", "The onsets share the error of HSE06's gap. In our tests on crystals other than halides to which it gave 4 to 6 eV, HSE06 missed 14 measured band gaps by 0.4 eV on average, nearly always too narrow, and 28 edges of absorption by as much, either way."]}, "run_times": {"this_property": ["HSE06 single point with band energies (16 atoms, 36 k-points, bands at 8 k-points): 23 s on 16 vCPUs (AMD EPYC).", "r²SCAN single point with independent-particle optics, 2 runs (16 atoms, 112 k-points): 23 s (1 k-point for the optics, 26 empty bands) and 3.5 min (41 empty bands) on 4 vCPUs (AMD EPYC).", "Together these used 22 vCPU-minutes."]}}